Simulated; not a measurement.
{"material": "amorphous SiO₂/largely crystalline HfO₂ with an oxide layer of 75% Rb and 25% Nb", "family": "dipole layers between amorphous silica and largely crystalline hafnia", "design": {"dopant": "Nb", "codopant": "Rb", "share": 75}, "added_cations_1e14_per_cm2": {"Nb": 1.81, "Rb": 5.44}, "method": "Learned potentials made this structure. NEP89 quenched the two films, and PET-MAD relaxed them, and then, with every mass set to 25 u, melted the middle of the stack at 5000 K, held it at 3200 K for 4.5 ps, cooled it to 1400 K in 9 ps and then to 100 K, and relaxed it. r²SCAN at 500 eV (PAW, Γ point, dipole correction) then relaxed it for up to 12 steps, towards 0.12 eV/Å. Atoms tagged 0 stayed where the potentials put them, and those tagged 2 moved as one body. The undoped stacks' and crystalline oxides' values were calculated beforehand in the DFT code, with the same PAW files. A threshold shift is the vacuum step of a blank, which is the same stack with a layer of HfO₂, less this stack's.", "check_against_measurements": "This method missed its check: for six elements, differences between mean shifts were 0.32 V off, where 0.25 was allowed and predicting no change gives 0.44. That supports a large change's direction, and not its size. The other quantities are unchecked. No measured shift was compared for Nb. No measured shift was compared for Rb.", "limits": "There is no silicon channel, gate metal or fixed charge, and the layer was put at the interface by hand. The potentials have no explicit long-range electrostatics. PET-MAD's energies favour large dipoles more than r²SCAN's do, so it probably exaggerates differences between layers. The slab's free faces can set its gap. The melt's height is fixed by an assumed volume for each oxide, which the added thickness mostly repeats.", "note": "This is one small glass. Its step scatters from glass to glass by 0.6 to 1.2 V, depending on the layer, so only the mean of many is a prediction. A state's shares are as the DFT code divides it among the atoms, and another division would give other shares.", "zero_of_the_shifts": "The blank only adds HfO₂ to HfO₂, which should shift nothing, yet its vacuum step lies 0.26 ± 0.05 V from that of the stack with no layer, for an unknown cause. So the zero of these shifts is unsure by about that much, and those from the blank were mostly more negative than the measured ones.", "threshold_shift_of_all_cells_V": {"mean": -1.664, "standard_error": 0.115, "cells": 126, "mean_from_the_stack_with_no_layer": -1.396}, "r2SCAN": {"vacuum_step_hafnia_less_silica_eV": 0.557, "slab_gap_eV": 3.63, "highest_filled_state_shares": {"Si": 0.0, "O": 0.95, "Hf": 0.05, "Rb": 0.0, "Nb": 0.0}, "lowest_empty_state_shares": {"Si": 0.31, "O": 0.67, "Hf": 0.0, "Rb": 0.02, "Nb": 0.0}, "threshold_shift_V": -1.824, "largest_force_left_eV_per_angstrom": 0.042, "dopants": {"Nb": {"effective_coordination_number": 4.28, "oxygen_bond_angstrom": 1.904, "share_of_its_oxygens_on_Si": 0.3, "share_of_its_oxygens_on_Hf": 0.6}, "Rb": {"effective_coordination_number": 5.26, "oxygen_bond_angstrom": 2.9, "share_of_its_oxygens_on_Si": 0.63, "share_of_its_oxygens_on_Hf": 0.41}}, "Si_O_Si_bridges": 44, "oxygens_on_one_Si": 8, "O_O_bonds": 0}, "structure_from_the_learned_potentials": {"cell_angstrom": [10.5, 10.5, 30.0], "elements": "Si O Si O O O O O O Si O O Si O O O Si O O O Si O O O Si O O O O O Si O Si Si Si Si Si Si O O O O O Si Si O O O Si O O Si O Si Si O O Si O Si O O O O Si O O O O O Si O O O O Hf O O O O Hf O O Hf O Hf Hf O O O O O Hf O Hf O Hf O Hf Hf Hf O Hf O Hf O Hf O Hf O O Hf O O Hf O Hf O O O O O O Hf Hf Hf Hf O O O O Hf O O O O O O O O O Hf O O Rb Nb O Rb O Nb O Rb Rb Rb O O O Rb O O", "tags": "1101011001111011100000001111101011110001110010010010100110011011100100011222211212221212111121121112121222112221121122111211122112222222111122121111111111111111", "positions_angstrom": [[0.986, 3.064, 13.087], [8.604, 0.906, 12.529], [9.562, 9.841, 6.731], [7.357, 7.378, 16.915], [8.583, 8.67, 6.122], [1.488, 1.641, 12.354], [3.483, 2.602, 10.962], [3.155, 3.699, 8.286], [9.185, 4.072, 6.026], [3.453, 4.171, 11.51], [2.487, 0.271, 10.243], [10.074, 10.268, 10.655], [7.544, 8.372, 9.948], [2.905, 9.26, 8.018], [3.877, 8.566, 10.386], [6.144, 3.259, 10.378], [2.604, 9.246, 9.641], [1.441, 1.63, 7.721], [7.373, 2.01, 6.205], [2.531, 6.176, 7.736], [7.741, 3.559, 6.657], [5.068, 5.57, 8.015], [2.299, 7.861, 5.795], [6.284, 1.317, 8.477], [10.387, 8.644, 10.895], [1.189, 2.71, 9.961], [7.486, 9.916, 10.517], [7.324, 5.386, 11.682], [4.851, 4.216, 12.341], [8.574, 0.166, 7.747], [4.375, 7.661, 13.868], [7.752, 3.458, 8.312], [4.894, 7.967, 11.504], [7.072, 2.451, 9.373], [6.415, 4.137, 11.777], [8.615, 2.448, 13.122], [7.122, 0.737, 7.22], [2.515, 6.272, 6.118], [0.587, 4.054, 7.741], [10.456, 8.163, 12.368], [7.148, 3.042, 12.776], [3.433, 5.242, 10.222], [2.121, 0.061, 5.817], [1.067, 1.28, 6.152], [5.846, 7.796, 16.463], [4.037, 5.784, 5.641], [10.129, 0.573, 5.818], [1.249, 8.429, 9.984], [3.575, 5.255, 8.57], [0.416, 9.106, 7.242], [9.928, 3.266, 12.509], [7.108, 8.424, 6.821], [5.564, 7.167, 14.937], [5.492, 5.781, 6.455], [1.964, 9.177, 6.692], [6.305, 7.714, 10.753], [5.061, 8.901, 12.872], [1.657, 3.068, 8.458], [7.347, 8.009, 8.381], [2.131, 1.705, 10.868], [9.069, 7.865, 10.202], [6.373, 9.893, 6.662], [4.334, 6.741, 12.433], [2.067, 4.193, 12.438], [8.66, 0.467, 10.962], [0.985, 2.749, 5.443], [1.237, 5.369, 5.57], [8.354, 1.834, 10.152], [6.233, 7.219, 6.189], [6.572, 4.59, 6.129], [0.334, 4.105, 6.14], [5.789, 1.318, 15.229], [1.322, 9.627, 19.466], [2.41, 8.18, 22.736], [0.647, 3.247, 24.551], [4.159, 7.067, 23.023], [5.905, 5.66, 22.537], [3.696, 9.85, 18.244], [4.196, 1.593, 20.739], [7.663, 0.44, 24.488], [5.777, 0.149, 20.396], [4.155, 3.251, 24.55], [0.654, 0.438, 24.494], [4.153, 1.816, 23.025], [7.531, 6.699, 20.646], [0.659, 7.064, 23.03], [9.372, 5.2, 20.494], [7.651, 3.25, 24.547], [9.405, 3.411, 19.432], [4.904, 7.111, 17.62], [8.413, 2.248, 17.361], [6.202, 8.882, 19.466], [9.402, 4.4, 24.124], [0.907, 1.676, 20.879], [5.911, 5.223, 20.54], [2.398, 0.403, 22.54], [0.436, 7.881, 19.014], [9.238, 8.984, 18.988], [7.545, 2.636, 19.203], [2.401, 4.399, 24.125], [2.456, 0.358, 20.468], [5.903, 2.931, 22.73], [1.874, 10.208, 17.392], [4.152, 5.691, 24.491], [0.649, 1.813, 23.022], [4.166, 8.499, 24.551], [7.819, 7.762, 18.847], [3.134, 0.282, 15.894], [5.904, 4.401, 24.119], [7.659, 8.5, 24.549], [5.91, 8.183, 22.728], [4.147, 8.152, 19.202], [0.787, 4.427, 20.675], [9.402, 5.66, 22.544], [2.502, 5.534, 20.425], [5.827, 1.25, 18.658], [9.412, 9.652, 24.12], [9.413, 8.181, 22.736], [4.169, 4.257, 20.69], [0.611, 6.913, 20.889], [0.39, 3.465, 17.29], [0.664, 8.496, 24.557], [5.98, 3.97, 18.834], [4.163, 2.864, 18.995], [0.877, 2.971, 19.271], [7.654, 1.816, 23.018], [5.912, 9.649, 24.12], [9.441, 6.345, 18.827], [4.036, 9.522, 20.796], [5.907, 0.407, 22.537], [7.65, 5.692, 24.497], [7.659, 7.066, 23.024], [4.156, 0.44, 24.493], [2.4, 2.928, 22.739], [9.408, 0.406, 22.533], [2.396, 5.655, 22.541], [5.697, 9.392, 16.424], [4.278, 2.539, 17.07], [4.348, 6.775, 20.797], [2.433, 6.991, 19.022], [0.653, 5.688, 24.501], [2.411, 9.649, 24.125], [7.407, 1.386, 20.758], [9.401, 2.934, 22.731], [6.261, 3.986, 15.71], [9.95, 2.31, 16.234], [0.88, 2.941, 14.658], [9.715, 5.089, 10.318], [3.02, 7.838, 14.588], [4.852, 0.707, 16.579], [7.575, 4.142, 20.8], [2.231, 5.747, 16.283], [5.118, 1.052, 12.711], [1.179, 9.717, 14.085], [8.719, 2.465, 14.706], [2.535, 4.15, 18.854], [1.075, 8.434, 17.155], [8.094, 7.374, 13.498], [2.319, 1.528, 18.73], [0.253, 0.695, 16.554]]}, "structure_after_r2SCAN": {"cell_angstrom": [10.5, 10.5, 30.0], "elements": "Si O Si O O O O O O Si O O Si O O O Si O O O Si O O O Si O O O O O Si O Si Si Si Si Si Si O O O O O Si Si O O O Si O O Si O Si Si O O Si O Si O O O O Si O O O O O Si O O O O Hf O O O O Hf O O Hf O Hf Hf O O O O O Hf O Hf O Hf O Hf Hf Hf O Hf O Hf O Hf O Hf O O Hf O O Hf O Hf O O O O O O Hf Hf Hf Hf O O O O Hf O O O O O O O O O Hf O O Rb Nb O Rb O Nb O Rb Rb Rb O O O Rb O O", "tags": "1101011001111011100000001111101011110001110010010010100110011011100100011222211212221212111121121112121222112221121122111211122112222222111122121111111111111111", "positions_angstrom": [[1.088, 3.166, 13.028], [8.684, 1.009, 12.522], [9.562, 9.841, 6.731], [7.835, 7.746, 16.78], [8.583, 8.67, 6.122], [1.594, 1.708, 12.362], [3.558, 2.649, 10.925], [3.155, 3.699, 8.286], [9.185, 4.072, 6.026], [3.543, 4.212, 11.468], [2.558, 0.309, 10.233], [10.154, 10.313, 10.689], [7.621, 8.415, 9.94], [2.905, 9.26, 8.018], [3.946, 8.599, 10.38], [6.197, 3.178, 10.426], [2.667, 9.276, 9.652], [1.441, 1.63, 7.721], [7.373, 2.01, 6.205], [2.531, 6.176, 7.736], [7.741, 3.559, 6.657], [5.068, 5.57, 8.015], [2.299, 7.861, 5.795], [6.284, 1.317, 8.477], [10.459, 8.69, 10.904], [1.228, 2.716, 9.966], [7.584, 9.959, 10.498], [7.401, 5.395, 11.484], [4.938, 4.304, 12.288], [8.574, 0.166, 7.747], [4.642, 7.938, 13.899], [7.752, 3.458, 8.312], [5.01, 8.109, 11.516], [7.112, 2.424, 9.378], [6.506, 4.156, 11.74], [8.73, 2.537, 13.144], [7.122, 0.737, 7.22], [2.515, 6.272, 6.118], [0.587, 4.054, 7.741], [10.549, 8.191, 12.371], [7.27, 3.178, 12.829], [3.476, 5.293, 10.205], [2.121, 0.061, 5.817], [1.067, 1.28, 6.152], [6.296, 8.142, 16.406], [4.037, 5.784, 5.641], [10.129, 0.573, 5.818], [1.311, 8.468, 9.989], [3.575, 5.255, 8.57], [0.416, 9.106, 7.242], [10.032, 3.346, 12.458], [7.108, 8.424, 6.821], [5.9, 7.492, 14.904], [5.492, 5.781, 6.455], [1.964, 9.177, 6.692], [6.39, 7.775, 10.753], [5.198, 9.147, 12.795], [1.657, 3.068, 8.458], [7.347, 8.009, 8.381], [2.212, 1.741, 10.864], [9.155, 7.923, 10.167], [6.373, 9.893, 6.662], [4.543, 6.92, 12.535], [2.155, 4.275, 12.364], [8.734, 0.518, 10.975], [0.985, 2.749, 5.443], [1.237, 5.369, 5.57], [8.444, 1.844, 10.094], [6.233, 7.219, 6.189], [6.572, 4.59, 6.129], [0.334, 4.105, 6.14], [6.265, 1.642, 15.287], [1.791, 9.982, 19.409], [2.868, 8.545, 22.685], [1.105, 3.612, 24.5], [4.617, 7.432, 22.972], [6.363, 6.025, 22.486], [4.158, 10.172, 18.148], [4.639, 1.955, 20.7], [8.121, 0.805, 24.437], [6.228, 0.497, 20.366], [4.613, 3.616, 24.498], [1.112, 0.803, 24.443], [4.611, 2.181, 22.974], [7.995, 7.059, 20.56], [1.117, 7.429, 22.978], [9.821, 5.582, 20.444], [8.109, 3.615, 24.496], [9.842, 3.809, 19.368], [5.435, 7.433, 17.612], [8.784, 2.574, 17.355], [6.675, 9.248, 19.413], [9.859, 4.764, 24.073], [1.352, 2.042, 20.818], [6.364, 5.602, 20.493], [2.855, 0.768, 22.488], [0.893, 8.251, 18.956], [9.677, 9.339, 18.942], [7.994, 3.018, 19.2], [2.859, 4.764, 24.074], [2.898, 0.727, 20.431], [6.361, 3.296, 22.678], [2.331, 10.57, 17.336], [4.61, 6.056, 24.44], [1.107, 2.178, 22.971], [4.623, 8.864, 24.5], [8.275, 8.115, 18.754], [3.576, 0.676, 15.838], [6.362, 4.766, 24.068], [8.117, 8.864, 24.498], [6.368, 8.548, 22.677], [4.61, 8.504, 19.151], [1.226, 4.786, 20.619], [9.86, 6.024, 22.493], [2.937, 5.896, 20.376], [6.224, 1.595, 18.618], [9.87, 10.017, 24.069], [9.87, 8.546, 22.685], [4.617, 4.628, 20.628], [1.068, 7.271, 20.821], [0.797, 3.715, 17.212], [1.122, 8.861, 24.506], [6.426, 4.328, 18.794], [4.6, 3.234, 18.97], [1.304, 3.325, 19.222], [8.112, 2.18, 22.967], [6.37, 10.014, 24.068], [9.902, 6.711, 18.747], [4.485, 9.884, 20.714], [6.364, 0.772, 22.486], [8.108, 6.057, 24.445], [8.117, 7.431, 22.973], [4.614, 0.805, 24.442], [2.858, 3.292, 22.688], [9.866, 0.771, 22.482], [2.853, 6.02, 22.49], [6.108, 9.724, 16.353], [4.697, 2.921, 17.03], [4.796, 7.142, 20.749], [2.896, 7.345, 18.959], [1.111, 6.053, 24.45], [2.868, 10.014, 24.074], [7.861, 1.734, 20.703], [9.859, 3.299, 22.68], [6.698, 4.306, 15.786], [10.297, 2.556, 16.21], [1.089, 3.143, 14.601], [9.766, 5.132, 10.23], [3.31, 8.138, 14.652], [5.295, 1.064, 16.625], [8.02, 4.51, 20.774], [2.608, 5.983, 16.304], [4.819, 1.29, 13.16], [1.193, 9.709, 14.239], [8.974, 2.587, 14.706], [2.957, 4.503, 18.806], [1.515, 8.796, 17.098], [8.368, 7.101, 13.515], [2.771, 1.872, 18.673], [0.613, 0.962, 16.561]]}, "run_times": ["melt and quench of 2 cells with the learned potential PET-MAD, 64 runs (160 atoms): 2,134 to 6,205 s each on 4 vCPUs (AMD EPYC, Intel Xeon).", "r²SCAN relaxation, 126 runs (160 atoms): 122 to 906 s each on 16 vCPUs (AMD EPYC, Intel Xeon).", "HSE06 single point, 4 runs (160 atoms): 405 to 897 s each on 16 vCPUs (AMD EPYC, Intel Xeon)."]}